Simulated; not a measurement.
{"material": "amorphous SiO₂/largely crystalline HfO₂ with an oxide layer of 75% V and 25% Zr", "family": "dipole layers between amorphous silica and largely crystalline hafnia", "design": {"dopant": "Zr", "codopant": "V", "share": 75}, "added_cations_1e14_per_cm2": {"V": 5.44, "Zr": 1.81}, "method": "Learned potentials made this structure. NEP89 quenched the two films, and PET-MAD relaxed them, and then, with every mass set to 25 u, melted the middle of the stack at 5000 K, held it at 3200 K for 4.5 ps, cooled it to 1400 K in 9 ps and then to 100 K, and relaxed it. r²SCAN at 500 eV (PAW, Γ point, dipole correction) then relaxed it for up to 12 steps, towards 0.12 eV/Å. Atoms tagged 0 stayed where the potentials put them, and those tagged 2 moved as one body. The undoped stacks' and crystalline oxides' values were calculated beforehand in the DFT code, with the same PAW files. A threshold shift is the vacuum step of a blank, which is the same stack with a layer of HfO₂, less this stack's.", "check_against_measurements": "This method missed its check: for six elements, differences between mean shifts were 0.32 V off, where 0.25 was allowed and predicting no change gives 0.44. That supports a large change's direction, and not its size. The other quantities are unchecked. No measured shift was compared for V. No measured shift was compared for Zr.", "limits": "There is no silicon channel, gate metal or fixed charge, and the layer was put at the interface by hand. The potentials have no explicit long-range electrostatics. PET-MAD's energies favour large dipoles more than r²SCAN's do, so it probably exaggerates differences between layers. The slab's free faces can set its gap. The melt's height is fixed by an assumed volume for each oxide, which the added thickness mostly repeats.", "note": "This is one small glass. Its step scatters from glass to glass by 0.6 to 1.2 V, depending on the layer, so only the mean of many is a prediction. A state's shares are as the DFT code divides it among the atoms, and another division would give other shares.", "zero_of_the_shifts": "The blank only adds HfO₂ to HfO₂, which should shift nothing, yet its vacuum step lies 0.26 ± 0.05 V from that of the stack with no layer, for an unknown cause. So the zero of these shifts is unsure by about that much, and those from the blank were mostly more negative than the measured ones. This layer's mean shift is negative from the blank and positive from the stack with no layer, so the calculation doesn't show which way it moves a threshold.", "threshold_shift_of_all_cells_V": {"mean": -0.141, "standard_error": 0.065, "cells": 125, "mean_from_the_stack_with_no_layer": 0.126}, "r2SCAN": {"vacuum_step_hafnia_less_silica_eV": -0.573, "slab_gap_eV": 2.35, "highest_filled_state_shares": {"O": 0.95, "Si": 0.0, "Hf": 0.04, "Zr": 0.0, "V": 0.0}, "lowest_empty_state_shares": {"O": 0.26, "Si": 0.02, "Hf": 0.0, "Zr": 0.0, "V": 0.72}, "threshold_shift_V": -1.035, "largest_force_left_eV_per_angstrom": 0.12, "dopants": {"V": {"effective_coordination_number": 3.94, "oxygen_bond_angstrom": 1.732, "share_of_its_oxygens_on_Si": 0.16, "share_of_its_oxygens_on_Hf": 0.68}, "Zr": {"effective_coordination_number": 6.26, "oxygen_bond_angstrom": 2.12, "share_of_its_oxygens_on_Si": 0.08, "share_of_its_oxygens_on_Hf": 0.69}}, "Si_O_Si_bridges": 45, "oxygens_on_one_Si": 6, "O_O_bonds": 0}, "structure_from_the_learned_potentials": {"cell_angstrom": [10.5, 10.5, 30.0], "elements": "O O O Si O Si O Si O O O Si Si O Si O Si O O Si O O O Si Si O O O Si Si O Si O Si O Si O Si O Si O O Si O Si O O O O Si O O O O O O O O O O Si O Si O Si O O O O O Si O Hf Hf O Hf O O O O O O Hf O Hf Hf O Hf O Hf O O O O O Hf Hf Hf O O Hf O Hf O O O O Hf Hf O O O Hf O O O Hf O O Hf O O O Hf O O O O O O Hf O Hf O O O Hf O O Hf O O Hf O O O O O O O O Zr O V O O O Zr O O O V O O O V O V V O V", "tags": "111010011010001111101001000000111001010101100100101101010011110010001110222112122122121111221112111212121121212122121122212221212111212212121221111111111111111111111111111", "positions_angstrom": [[2.722, 5.681, 10.159], [4.723, 1.734, 12.212], [4.528, 0.298, 9.992], [3.048, 6.274, 8.653], [5.982, 6.058, 10.18], [3.704, 4.766, 6.187], [3.866, 1.414, 7.698], [4.657, 0.258, 11.6], [6.487, 5.95, 19.125], [5.513, 8.206, 5.573], [7.699, 5.576, 12.382], [8.765, 9.824, 6.506], [5.03, 0.634, 8.515], [2.208, 0.648, 5.749], [2.06, 9.225, 11.644], [6.112, 10.14, 11.998], [5.684, 7.31, 9.204], [8.392, 8.616, 11.809], [8.372, 1.508, 10.037], [8.962, 6.721, 6.697], [3.93, 6.172, 12.624], [8.94, 5.704, 7.976], [10.147, 10.12, 5.661], [2.57, 6.115, 11.727], [7.987, 1.631, 8.492], [7.657, 6.452, 5.726], [0.04, 3.918, 9.134], [5.44, 9.821, 7.623], [5.764, 9.775, 6.016], [8.961, 4.293, 8.773], [3.408, 9.921, 12.249], [6.774, 8.714, 11.633], [0.673, 1.438, 9.421], [3.611, 1.467, 6.098], [2.461, 5.691, 5.585], [4.872, 7.069, 13.598], [8.666, 0.412, 7.695], [8.66, 1.839, 11.58], [1.766, 6.825, 7.831], [0.786, 10.321, 9.271], [6.324, 6.992, 7.77], [8.015, 4.426, 10.074], [5.886, 2.781, 12.592], [6.371, 1.542, 8.565], [6.106, 6.777, 6.165], [9.172, 0.498, 12.273], [8.414, 3.063, 7.843], [5.112, 5.533, 5.762], [2.027, 9.777, 10.134], [1.471, 6.856, 6.222], [6.359, 8.505, 10.064], [9.973, 9.661, 9.999], [4.819, 0.511, 5.421], [1.445, 5.212, 12.528], [8.879, 8.308, 7.102], [5.755, 4.007, 11.548], [3.632, 4.993, 7.808], [3.628, 3.132, 5.775], [2.128, 7.64, 11.674], [9.882, 2.9, 11.483], [9.666, 9.625, 11.606], [6.07, 7.678, 12.666], [1.202, 9.896, 6.168], [1.726, 8.403, 5.688], [6.881, 5.046, 11.049], [1.096, 9.805, 7.772], [4.09, 7.516, 8.851], [7.354, 10.024, 5.689], [7.419, 2.319, 12.427], [1.781, 2.907, 11.315], [0.519, 2.815, 10.277], [10.402, 6.494, 5.955], [4.161, 9.445, 24.145], [9.417, 9.44, 24.157], [5.307, 0.692, 24.579], [8.09, 9.421, 20.362], [1.856, 4.594, 17.501], [0.381, 2.44, 22.76], [3.586, 2.47, 16.063], [5.633, 5.944, 22.76], [5.303, 4.195, 24.574], [2.583, 1.837, 18.592], [4.157, 5.941, 24.144], [8.163, 2.44, 22.574], [6.879, 1.037, 17.564], [1.498, 0.692, 23.042], [5.521, 7.412, 17.129], [2.828, 5.824, 20.408], [4.286, 0.502, 20.681], [5.805, 3.939, 18.971], [0.384, 9.442, 22.762], [8.158, 5.944, 22.573], [3.931, 5.902, 18.583], [9.391, 7.629, 20.402], [0.482, 5.994, 15.675], [1.493, 7.691, 23.039], [4.632, 4.107, 15.396], [8.418, 2.594, 20.53], [7.368, 9.983, 18.557], [2.867, 0.697, 24.518], [3.383, 9.221, 20.437], [0.06, 7.686, 24.572], [3.294, 2.165, 20.516], [5.303, 7.692, 24.576], [5.653, 4.229, 17.002], [9.963, 7.878, 17.461], [8.121, 0.692, 24.536], [9.273, 6.328, 16.554], [4.158, 2.441, 24.147], [7.478, 0.774, 20.95], [2.906, 5.938, 22.556], [1.63, 0.907, 20.879], [1.494, 4.19, 23.04], [2.912, 9.453, 22.557], [5.107, 1.939, 18.375], [5.638, 9.445, 22.765], [0.825, 0.734, 18.972], [6.975, 7.788, 20.925], [2.864, 4.193, 24.513], [9.415, 2.438, 24.157], [0.378, 5.939, 22.757], [1.718, 4.082, 20.756], [8.118, 7.693, 24.53], [6.749, 4.193, 23.056], [0.06, 4.189, 24.575], [3.188, 5.505, 15.292], [2.911, 2.44, 22.556], [10.15, 2.32, 19.438], [2.864, 7.694, 24.508], [9.479, 4.422, 20.658], [0.434, 8.049, 19.207], [1.826, 7.738, 20.95], [9.412, 5.938, 24.156], [5.723, 5.907, 14.467], [8.117, 4.191, 24.53], [8.167, 9.45, 22.574], [0.212, 4.312, 19.017], [0.064, 0.689, 24.577], [4.25, 3.967, 20.243], [6.753, 0.693, 23.06], [4.277, 8.155, 14.603], [5.637, 2.442, 22.766], [6.748, 7.693, 23.057], [1.901, 9.466, 19.043], [6.967, 4.092, 20.861], [7.439, 2.658, 18.76], [5.264, 0.207, 16.588], [9.994, 3.655, 16.989], [5.754, 3.182, 14.121], [2.486, 7.514, 16.952], [8.179, 4.779, 15.108], [4.115, 8.805, 16.534], [0.606, 9.451, 12.357], [9.956, 2.312, 15.997], [0.357, 1.217, 16.888], [4.453, 8.874, 18.671], [9.088, 5.533, 18.428], [8.151, 6.021, 20.396], [9.919, 9.947, 19.598], [0.263, 2.853, 14.32], [8.342, 1.636, 16.177], [3.766, 1.294, 17.215], [4.319, 7.359, 20.543], [1.134, 6.132, 19.272], [8.214, 7.238, 14.911], [7.52, 5.906, 14.14], [2.84, 3.33, 13.717], [5.116, 7.095, 18.792], [1.411, 3.488, 13.034], [2.826, 10.447, 16.762], [2.033, 5.908, 16.46]]}, "structure_after_r2SCAN": {"cell_angstrom": [10.5, 10.5, 30.0], "elements": "O O O Si O Si O Si O O O Si Si O Si O Si O O Si O O O Si Si O O O Si Si O Si O Si O Si O Si O Si O O Si O Si O O O O Si O O O O O O O O O O Si O Si O Si O O O O O Si O Hf Hf O Hf O O O O O O Hf O Hf Hf O Hf O Hf O O O O O Hf Hf Hf O O Hf O Hf O O O O Hf Hf O O O Hf O O O Hf O O Hf O O O Hf O O O O O O Hf O Hf O O O Hf O O Hf O O Hf O O O O O O O O Zr O V O O O Zr O O O V O O O V O V V O V", "tags": "111010011010001111101001000000111001010101100100101101010011110010001110222112122122121111221112111212121121212122121122212221212111212212121221111111111111111111111111111", "positions_angstrom": [[2.693, 5.664, 10.119], [4.774, 1.742, 12.192], [4.543, 0.286, 9.988], [3.048, 6.274, 8.653], [5.979, 6.061, 10.144], [3.704, 4.766, 6.187], [3.866, 1.414, 7.698], [4.696, 0.267, 11.594], [6.668, 6.102, 18.773], [5.513, 8.206, 5.573], [7.753, 5.599, 12.274], [8.765, 9.824, 6.506], [5.03, 0.634, 8.515], [2.208, 0.648, 5.749], [2.095, 9.26, 11.63], [6.153, 10.145, 11.966], [5.685, 7.323, 9.191], [8.433, 8.626, 11.761], [8.386, 1.481, 10.029], [8.962, 6.721, 6.697], [4.002, 6.19, 12.461], [8.94, 5.704, 7.976], [10.147, 10.12, 5.661], [2.594, 6.152, 11.662], [7.987, 1.631, 8.492], [7.657, 6.452, 5.726], [0.04, 3.918, 9.134], [5.44, 9.821, 7.623], [5.764, 9.775, 6.016], [8.961, 4.293, 8.773], [3.428, 9.966, 12.24], [6.826, 8.738, 11.561], [0.676, 1.448, 9.358], [3.611, 1.467, 6.098], [2.461, 5.691, 5.585], [4.904, 7.107, 13.454], [8.666, 0.412, 7.695], [8.7, 1.832, 11.56], [1.766, 6.825, 7.831], [0.806, 10.334, 9.26], [6.324, 6.992, 7.77], [8.002, 4.39, 10.048], [5.935, 2.794, 12.559], [6.371, 1.542, 8.565], [6.106, 6.777, 6.165], [9.214, 0.501, 12.269], [8.414, 3.063, 7.843], [5.112, 5.533, 5.762], [2.054, 9.838, 10.131], [1.471, 6.856, 6.222], [6.403, 8.528, 9.997], [10.007, 9.673, 9.994], [4.819, 0.511, 5.421], [1.453, 5.272, 12.448], [8.879, 8.308, 7.102], [5.773, 4.003, 11.503], [3.632, 4.993, 7.808], [3.628, 3.132, 5.775], [2.181, 7.681, 11.597], [9.933, 2.872, 11.445], [9.707, 9.63, 11.6], [6.133, 7.66, 12.534], [1.202, 9.896, 6.168], [1.726, 8.403, 5.688], [6.88, 5.05, 11.0], [1.096, 9.805, 7.772], [4.09, 7.516, 8.851], [7.354, 10.024, 5.689], [7.467, 2.331, 12.401], [1.848, 2.945, 11.194], [0.544, 2.81, 10.226], [10.402, 6.494, 5.955], [4.365, 9.615, 23.795], [9.622, 9.61, 23.807], [5.512, 0.862, 24.229], [8.271, 9.587, 20.022], [2.035, 4.765, 17.169], [0.585, 2.61, 22.411], [3.599, 2.621, 15.819], [5.837, 6.114, 22.41], [5.508, 4.365, 24.224], [2.711, 2.044, 18.281], [4.361, 6.111, 23.795], [8.368, 2.61, 22.224], [7.002, 1.17, 17.246], [1.703, 0.862, 22.693], [5.719, 7.642, 16.83], [3.02, 5.993, 20.07], [4.489, 0.678, 20.346], [5.991, 4.094, 18.666], [0.588, 9.612, 22.412], [8.363, 6.114, 22.224], [4.092, 6.138, 18.244], [9.579, 7.786, 20.062], [0.543, 6.194, 15.409], [1.698, 7.861, 22.689], [4.626, 4.26, 15.19], [8.598, 2.748, 20.181], [7.528, 10.124, 18.219], [3.072, 0.867, 24.168], [3.56, 9.412, 20.117], [0.265, 7.856, 24.222], [3.494, 2.335, 20.18], [5.507, 7.862, 24.226], [5.692, 4.427, 16.743], [10.122, 8.173, 17.149], [8.326, 0.862, 24.186], [9.37, 6.651, 16.288], [4.362, 2.611, 23.797], [7.653, 0.94, 20.604], [3.11, 6.108, 22.206], [1.849, 1.051, 20.555], [1.699, 4.36, 22.69], [3.116, 9.623, 22.208], [5.238, 2.09, 18.086], [5.843, 9.615, 22.416], [0.992, 0.88, 18.67], [7.157, 7.95, 20.555], [3.068, 4.363, 24.164], [9.62, 2.608, 23.807], [0.583, 6.109, 22.407], [1.91, 4.25, 20.401], [8.322, 7.862, 24.181], [6.953, 4.362, 22.706], [0.264, 4.359, 24.225], [3.239, 5.733, 14.959], [3.115, 2.61, 22.206], [10.35, 2.47, 19.162], [3.068, 7.864, 24.158], [9.66, 4.591, 20.302], [0.633, 8.213, 18.886], [2.028, 7.909, 20.603], [9.617, 6.108, 23.806], [5.77, 5.979, 14.332], [8.322, 4.361, 24.18], [8.372, 9.62, 22.225], [0.406, 4.469, 18.699], [0.269, 0.859, 24.228], [4.43, 4.162, 19.913], [6.957, 0.863, 22.71], [4.317, 8.263, 14.368], [5.842, 2.612, 22.417], [6.952, 7.863, 22.707], [2.085, 9.635, 18.718], [7.161, 4.262, 20.518], [7.601, 2.795, 18.419], [5.378, 0.38, 16.264], [10.17, 3.692, 16.76], [5.82, 3.23, 14.074], [2.587, 7.696, 16.686], [8.263, 4.973, 15.007], [4.25, 9.0, 16.276], [0.643, 9.448, 12.352], [10.079, 2.372, 15.767], [0.458, 1.231, 16.616], [4.618, 9.062, 18.357], [9.285, 5.736, 18.083], [8.339, 6.189, 20.046], [10.102, 10.104, 19.301], [0.4, 2.901, 14.127], [8.449, 1.756, 15.87], [3.876, 1.456, 16.946], [4.528, 7.54, 20.218], [1.323, 6.293, 18.939], [8.235, 7.434, 14.65], [7.561, 6.03, 13.995], [2.983, 3.457, 13.518], [5.307, 7.279, 18.492], [1.521, 3.548, 12.895], [2.944, 10.611, 16.483], [2.114, 6.117, 16.162]]}, "run_times": ["melt and quench of 2 cells with the learned potential PET-MAD, 64 runs (171 atoms): 2,370 to 6,006 s each on 4 vCPUs (AMD EPYC, Intel Xeon).", "r²SCAN relaxation, 128 runs (171 atoms): 114 to 1,258 s each on 16 vCPUs (AMD EPYC, Intel Xeon).", "HSE06 single point, 3 runs (171 atoms): 1,173 to 1,382 s each on 16 vCPUs (Intel Xeon)."]}